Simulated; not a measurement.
{"formula": "Pd6ZnAl3", "space_group": "P2_1/m", "property": "relaxed structure and formation energy", "method": {"name": "r²SCAN", "program": "dft", "known_error": "On alloys and other crystals with few anions or none in our tests, it missed measured formation enthalpies by 0.05 eV per atom and volumes by 1.5% on average. Its competing phases and elements may have used any of our builds. Put on one zero, their energies agreed within 0.13 meV per atom in nine of ten, but about one magnetic run in fifty ended in another state."}, "notes": ["A learned potential took the relaxation's first steps, and DFT finished it. No distortion of lower symmetry was looked for, except any that an order of spins or orbitals brings, so the crystal may be unstable against one.", "The hull is built from a list of measured and predicted phases of these elements, in the same method. Most of those were relaxed by a learned potential and then loosely by DFT, which in a few left the potential's cell as it was.", "In our tests the cohesive energies of 22 transition metals missed by 0.4 eV per atom on average, and a compound carries its elements' errors in proportion.", "The states at the Fermi level are averaged over about 0.1 eV.", "A label such as Pd1 counts that element's sites, in the structure's order.", "The formation energy is relative to fcc Pd (ferromagnetic in r²SCAN, unlike the real metal; the moments lower that metal by about 10 meV per Pd atom), hcp Zn and fcc Al.", "Our list of phases has no other structure of this formula, so none was compared."], "values": {"formation_energy_eV_per_atom": -0.749, "energy_above_hull_meV_per_atom": 52, "cohesive_energy_eV_per_atom": 4.43, "band_gap_eV": 0.0, "states_at_fermi_level_per_eV_per_atom": 0.3, "unenhanced_sommerfeld_coefficient_mJ_per_K2_per_mol_of_atoms": 0.72, "density_g_per_cm3": 9.12, "volume_Å3_per_atom": 14.29, "magnetic_order": "none", "dimensions_of_bonding": 3, "is_polar": false, "nearest_neighbours_Å": {"Pd–Al": 2.49, "Pd–Zn": 2.52}, "neighbours": {"Pd1": "7 Al at 2.60 to 2.80 Å and 5 Pd (3 at 2.79 and 2 at 2.81 Å) [anticuboctahedron]", "Pd2": "4 Al (1 at 2.56, 1 at 2.62 and 2 at 2.69 Å), 3 Zn at 2.64 Å and 5 Pd at 2.82 to 2.98 Å", "Pd3": "4 Al (1 at 2.62, 2 at 2.81 and 1 at 2.83 Å) and 8 Pd at 2.72 to 2.90 Å [anticuboctahedron]", "Pd4": "4 Al (1 at 2.49, 2 at 2.59 and 1 at 2.77 Å), 1 Zn at 2.52 Å and 7 Pd at 2.72 to 3.03 Å [anticuboctahedron]", "Pd5": "3 Zn (1 at 2.56 and 2 at 2.65 Å), 4 Al (1 at 2.60, 2 at 2.65 and 1 at 2.92 Å) and 5 Pd at 2.79 to 2.94 Å", "Pd6": "5 Al at 2.56 to 2.70 Å, 1 Zn at 2.61 Å and 6 Pd at 2.72 to 3.03 Å [anticuboctahedron]", "Zn": "8 Pd at 2.52 to 2.65 Å, 2 Al at 2.96 and 3.00 Å and 2 Zn at 3.00 Å", "Al1": "8 Pd at 2.49 to 2.67 Å, 3 Al (2 at 2.93 and 1 at 2.94 Å) and 1 Zn at 2.96 Å [distorted anticuboctahedron]", "Al2": "11 Pd at 2.59 to 2.92 Å and 1 Al at 2.94 Å [anticuboctahedron]", "Al3": "9 Pd at 2.56 to 2.83 Å, 2 Al at 2.93 Å and 1 Zn at 3.00 Å"}, "lowest_mixture_of_other_formulas": [{"formula": "Pd5Al3", "space_group": "Pbam", "share_of_atoms": 0.8, "formation_energy_eV_per_atom": -0.853, "structure_is_from": "the Materials Project"}, {"formula": "PdZn", "space_group": "P4/mmm", "share_of_atoms": 0.2, "formation_energy_eV_per_atom": -0.596, "structure_is_from": "the Materials Project"}], "energy_above_that_mixture_meV_per_atom": 52}, "structure": {"cell": {"a": 7.285, "b": 4.398, "c": 9.522, "beta": 110.54}, "sites": [["Pd", "2e", 0.0306, 0.25, 0.4186], ["Pd", "2e", 0.2435, 0.25, 0.0027], ["Pd", "2e", 0.3536, 0.25, 0.326], ["Pd", "2e", 0.4119, 0.25, 0.6277], ["Pd", "2e", 0.6591, 0.25, 0.1971], ["Pd", "2e", 0.844, 0.25, 0.8186], ["Zn", "2e", 0.5459, 0.25, 0.9103], ["Al", "2e", 0.1278, 0.25, 0.7158], ["Al", "2e", 0.7156, 0.25, 0.5161], ["Al", "2e", 0.9653, 0.25, 0.117]], "relaxed_in": "r²SCAN", "before_relaxation": {"source": "a calculated one from the Alexandria database", "space_group": "P2_1/m", "cell": {"a": 7.367, "b": 4.431, "c": 9.591, "beta": 110.3}, "sites": [["Pd", "2e", 0.0313, 0.25, 0.418], ["Pd", "2e", 0.2436, 0.25, 0.0015], ["Pd", "2e", 0.3542, 0.25, 0.3237], ["Pd", "2e", 0.4105, 0.25, 0.6254], ["Pd", "2e", 0.6612, 0.25, 0.1975], ["Pd", "2e", 0.8473, 0.25, 0.8187], ["Zn", "2e", 0.5473, 0.25, 0.9088], ["Al", "2e", 0.1282, 0.25, 0.7143], ["Al", "2e", 0.7145, 0.25, 0.5174], ["Al", "2e", 0.9662, 0.25, 0.1171]]}}, "notes_on_the_results": {"notes": ["No lower state came from starting with parallel spins."]}, "run_times": {"relaxation_and_ground_state": ["The learned potential PET-MAD, first guess at the structure, which DFT may not use (20 atoms): 18 s on 4 vCPUs (AMD EPYC).", "r²SCAN single point (20 atoms, 36 k-points, spin-polarised): 44 s on 4 vCPUs (Intel Xeon).", "r²SCAN single point, 4 runs (20 atoms): from 10 s (120 k-points, light settings) to 24 s (120 k-points, spin-polarised, light settings) on 16 vCPUs (Intel Xeon), summing to 72 s.", "r²SCAN relaxation, 2 runs (20 atoms): 25 s (320 k-points, 4 steps) and 40 s (140 k-points, 6 steps) on 16 vCPUs (Intel Xeon).", "r²SCAN single point with band energies (20 atoms, 168 k-points, bands at 234 k-points): 44 s on 16 vCPUs (Intel Xeon).", "Together these used 52 vCPU-minutes."]}}